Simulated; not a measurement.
{"property": "binding of a point defect to a dislocation", "host": "AlAs", "host_structure": "zinc-blende", "dislocation": "perfect 60° dislocation", "burgers_vector": "1/2⟨110⟩, 4.02 Å long", "line": "⟨110⟩", "glide_plane": "{111}", "core": "Al core", "form": "glide set, with a 5/7 ring and a single period (rings as seen along the line)", "defect": "Au in place of Al", "series": ["Substitutes for Al, and its vacancy, at the perfect 60° dislocation (Al core) in AlAs, by defect", "Au in place of Al at the dislocations of AlAs, by dislocation"], "definition": "The defect's energy in the perfect crystal less that at its best place found at the core, each over the same cell without it, so that a positive value means attraction. The defect is defined by the atoms added and removed, and may take any shape. The main value has the Fermi level at the middle of each method's own gap, and on each side the charge that HSE06 makes stable there, among those found. The cores' own bands keep their filling.", "cell": "A periodic cell of 576 atoms, 16.1 Å long along the line, has two straight dislocations of opposite sign. Each lies 20 Å from the nearest other, and the cell was strained to cancel its mean stress, except along the line. They were begun undissociated, and the cell is too small for widely split partials. The two cores are chemically unlike, and can carry opposite charges, which shifts each one's electrostatic potential. One dislocation takes the defect.", "method": "Plane-wave PAW DFT in our DFT code, at 0 K, with no vibrations or spin–orbit coupling. Every run has a cutoff of 330 eV (the middle of its fade, and below the program's default for many elements), with our DFT code's larger frozen core for As, and Gaussian smearing of 0.01 eV. r²SCAN relaxed the structures, at its own lattice. The values in HSE06 and a dielectric-dependent r²SCAN hybrid (12.1% exact exchange, which is 1/ε∞ in r²SCAN) are single points on those. Each supercell's energy follows our DFT code's search for lower electronic states, magnetic ones included. The reference is a perfect supercell of 576 atoms with the same length along the line. Forces are under 0.02 eV/Å, at the k-point (¼, ¼, ¼). Charged cells have Kumagai and Oba's correction, with r²SCAN's static permittivity (a mean of 10.3), and the two cells are aligned by the potential at the atoms farthest from the cores. A charge counts only where our own test finds its carriers bound to the defect, and not spread through the cell or along a core. A carrier that only a hybrid's own relaxation would trap is missed.", "search": "At the core the learned potential PET-MAD made 56 relaxations, from unlike sites and from random leaps. At each charge of the main search another learned potential relaxed 36 starts. DFT relaxed 23 structures: the lowest of those and some sites picked for their strain or bonding, and at other charges its own lowest and some with a bond opened. The perfect crystal was searched likewise, with 7 in DFT.", "known_errors": "This kind of calculation missed its small check against measurements. In Si, r²SCAN binds neutral O 44% and neutral B 90% more strongly than measured, and neutral Au 53% more weakly, though measurements average over sites. A weaker check of sites, mostly against images of nitride alloys, passed with 9 of 10: in eight cases in GaN, AlN and diamond (four from one experiment) r²SCAN puts the solute on the observed side of the core, as its size alone would, and in GaN it picks the dislocation that gathers more Al, but not the one that gathers more Mg. Binding energies in other hosts, and the charge levels, are unchecked. In 15 repeats, a cell with 1.8 times the atoms changed r²SCAN's binding by 0.025 eV (3%) on average, and by up to 0.08 eV (20%) for a charged dopant in GaAs. In 5, a longer line changed it by 0.016 eV (1%) on average. In 29 random cases, two searches from different seeds, one twice as wide and neither with exchanges of atoms, gave main values within 0.05 eV in 25. For a vacancy and an interstitial in SiC they differed by 0.6 and 0.7 eV (19 and 66%). In 6 cases the energy at some charge differed by over 0.1 eV, so the other charges and the levels are less sure. On 67 bindings in 14 semiconductors, r²SCAN in VASP differed by 0.024 eV (2%) on average, and at most by 0.18 eV (43%), for Cu in InP. That leaves out five in which VASP ended in another spin state, and those in which it gave no value. In 58 tests of r²SCAN, PBEsol and RPBE on small cells, these settings gave forces within 0.5% of those at 600 eV with the default cores.", "doubts": ["A charged defect's binding here includes the electrostatic potential of a charged line, which depends on the distance to the other core, and in a real crystal on its screening."], "charge": {"at_the_core": -2, "in_the_perfect_crystal": -1}, "binding_energy_eV": {"r²SCAN": 2.8, "HSE06": 2.64, "dielectric-dependent r²SCAN hybrid": 2.78}, "agreement": "All find attraction. They span 0.16 eV, or 6% of their mean size.", "by_charge": {"+2": {"r²SCAN at the core": "changes the other dislocation's bonds, probably by passing carriers to it", "r²SCAN in the perfect crystal": "4 As at 2.53 Å, 0.0 μB, and metastable, as freeing carriers to a band gains 0.20 eV"}, "+1": {"r²SCAN at the core": "leaves holes in a band", "r²SCAN in the perfect crystal": "4 As at 2.54 Å, 3.0 μB"}, "0": {"r²SCAN at the core": "3 As + 3 Al at 2.60–2.78 Å, 0.0 μB", "r²SCAN in the perfect crystal": "4 As at 2.51–2.54 Å, 0.0 μB", "binding_eV": {"r²SCAN": 2.71, "HSE06": 2.79}}, "−1": {"r²SCAN at the core": "2 Al + 2 As at 2.41–2.80 Å, 1.0 μB", "r²SCAN in the perfect crystal": "4 As at 2.52–2.53 Å, 1.0 μB", "binding_eV": {"r²SCAN": 2.65, "HSE06": 2.53}}, "−2": {"r²SCAN at the core": "2 Al + 2 As at 2.41–2.99 Å, 0.0 μB", "r²SCAN in the perfect crystal": "4 As at 2.52–2.53 Å, 0.0 μB", "binding_eV": {"r²SCAN": 2.98, "HSE06": 2.81}}}, "charge_levels": {"about": "Transitions between the charges that count, in eV above the perfect crystal's valence edge, so with no shallow, hydrogen-like ones. HSE06 has only the charges that r²SCAN makes stable, or nearly so, in or near its gap, at the core or in the crystal. The core's are given only within the window in which the clean core stays neutral, as judged by the clean array's bands and by opening or forming a bond to trap two carriers, with like trials of one.", "r²SCAN": {"crystal's_gap": 1.81, "in_the_perfect_crystal": {"+1/0": 0.22, "0/−1": 0.6, "−1/−2": 1.09}, "window": [0.4, 1.21], "at_the_core": {"0/−1": 0.66, "−1/−2": 0.76}, "binding_eV_with_the_Fermi_level_at_the_window's_ends": [2.71, 2.98]}, "HSE06": {"crystal's_gap": 2.09, "in_the_perfect_crystal": {"+1/0": 0.33, "0/−1": 0.72, "−1/−2": 1.21}, "window": [0.43, 1.48], "at_the_core": {"0/−2": 0.96}, "binding_eV_with_the_Fermi_level_at_the_window's_ends": [2.79, 2.81]}}, "by_place": {"about": "r²SCAN's binding at each unlike place that it relaxed, with the charge 0 there and in the perfect crystal.", "columns": ["x from the core's middle (Å)", "y", "the clean site's volume (% over the crystal's)", "nearest atoms", "binding (eV)"], "rows": [[0.5, 0.7, 18.6, "3 As + 3 Al at 2.60–2.78 Å", 2.71], [-0.2, 0.8, 18.6, "2 Al + 2 As at 2.38–2.60 Å", 2.64], [2.2, 0.8, 0.7, "3 As + 1 Al at 2.48–2.54 Å", 2.07], [-1.4, 3.6, -6.5, "4 As + 1 Al at 2.53–2.65 Å", 1.11], [-9.5, -9.4, 0.1, "4 As at 2.52–2.54 Å", 0.17, "between the dislocations"]]}, "structures_in_r²SCAN": {"about": "Of the main states. Atoms are given in Å from the guest, with z along the line, and at the core y normal to {111}. The crystal's nearest neighbours are 2.46 Å apart. A Löwdin charge depends on its basis, and suits only a comparison of the two places.", "clean_core": {"period_ang": 4.02, "in_8.03_ang_of_line": {"rings_of_3_4_5_or_7_atoms": {"5": 2, "7": 6}, "atoms_without_their_four_usual_neighbours": {"Al bonded to 1 Al and 2 As": 2, "Al bonded to 1 Al and 3 As": 2}}, "shortest_and_longest_bonds_ang": {"Al–As": [2.38, 2.64], "Al–Al": [2.53, 2.53]}, "least_and_greatest_bond_angle_deg": [92, 141]}, "at_the_core": {"ang_from_the_core's_middle": 0.5, "side": "the extra half-plane's (compressed)", "clean_site's_Voronoi_volume_percent_over_the_crystal's": 18.6, "clean_site's_neighbours": {"Al": 1, "As": 2}, "electron's_potential_energy_at_the_clean_site_over_the_far_atoms'_eV": -0.04, "nearest_atoms": "2 Al + 2 As at 2.41–2.99 Å", "ang_off_its_site": 0.89, "host_atoms_that_moved_over_0.3_bonds": 1, "Lowdin_charge_e": 0.48, "moment_added_to_the_cell_muB": 0.0, "charge_correction_eV": 0.29, "atoms": ["Au 0.00 0.00 0.00", "Al 2.39 0.27 0.15", "Al 0.13 0.31 2.49", "As -2.15 -0.84 -1.02", "As -0.34 2.34 -1.84", "Al -3.28 -0.02 0.95", "Al -1.36 -3.13 -0.66", "As -0.42 2.70 2.32", "Al -1.46 3.29 0.22", "As -2.01 -0.76 3.00", "As 3.23 -0.75 -1.99", "As 2.89 2.65 0.17", "As 0.07 -3.84 1.42", "As 3.50 -0.84 1.98", "Al -0.14 0.72 -4.15", "Al 1.81 3.41 -1.86"]}, "in_the_perfect_crystal": {"nearest_atoms": "4 As at 2.52–2.53 Å", "ang_off_its_site": 0.02, "host_atoms_that_moved_over_0.3_bonds": 0, "Lowdin_charge_e": 0.66, "moment_added_to_the_cell_muB": 1.0, "guest's_Hirshfeld_moment_muB": 0.23, "charge_correction_eV": 0.08, "atoms": ["Au 0.00 0.00 0.00", "As 0.10 2.52 -0.01", "As -2.34 -0.94 -0.01", "As 1.16 -0.82 2.10", "As 1.15 -0.82 -2.10", "Al -3.43 -0.05 1.98", "Al -1.10 3.25 1.98", "Al -3.44 -0.05 -1.99", "Al -1.10 3.26 -1.99", "Al 3.44 -0.01 -2.02", "Al 3.45 -0.01 2.02", "Al 1.15 -3.25 -2.02", "Al 1.16 -3.25 2.02", "Al 0.03 -0.02 4.05", "Al 0.02 -0.02 -4.07", "Al 2.36 3.32 0.00", "Al -2.34 -3.34 0.00"]}}, "run_times": ["r²SCAN relaxation of the host alone in the dipole's cell, with a search for lower electronic states, in our DFT code (576 atoms): 31 s on one H100.", "a search of a defect's sites and shapes, with the learned potential PET-MAD, 2 runs (576 atoms): 135 to 488 s each on 16 vCPUs (AMD EPYC 9755, Intel Xeon).", "r²SCAN relaxation of the defect in the dipole's cell, with a search for lower electronic states, in our DFT code, 23 runs (576 atoms): 46 to 296 s each on one H100.", "relaxations with a learned potential, and not DFT, 10 runs (576 atoms): 3 to 13 s each on one shared H100.", "r²SCAN relaxation of the host after the guest has left, in the dipole's cell, with a search for lower electronic states, in our DFT code, 6 runs (576 atoms): 33 to 43 s each on one H100.", "HSE06 single point of the defect in the dipole's cell, with a search for lower electronic states, in our DFT code, 3 runs (576 atoms): 57 to 59 s each on one H100.", "HSE06 single point of the host alone in the dipole's cell, with a search for lower electronic states, in our DFT code (576 atoms): 49 s on one H100.", "r²SCAN relaxation of carriers that the clean core traps, in the dipole's cell, with a search for lower electronic states, in our DFT code, 6 runs (576 atoms): 59 to 169 s each on one H100.", "HSE06 single point of carriers that the clean core traps, in the dipole's cell, with a search for lower electronic states, in our DFT code, 3 runs (576 atoms): 52 to 53 s each on one H100.", "dielectric-dependent r²SCAN hybrid single point of the defect in the dipole's cell, with a search for lower electronic states, in our DFT code (576 atoms): 73 s on one H100.", "dielectric-dependent r²SCAN hybrid single point of the host alone in the dipole's cell, with a search for lower electronic states, in our DFT code (576 atoms): 70 s on one H100.", "r²SCAN relaxation of the host alone in the perfect supercell, with a search for lower electronic states, in our DFT code (576 atoms): 24 s on one H100.", "r²SCAN relaxation of the defect in the perfect supercell, with a search for lower electronic states, in our DFT code, 7 runs (576 atoms): 35 to 195 s each on one H100.", "HSE06 single point of the defect in the perfect supercell, with a search for lower electronic states, in our DFT code, 5 runs (576 atoms): 56 to 486 s each on one H100.", "HSE06 single point of the host alone in the perfect supercell, with a search for lower electronic states, in our DFT code (576 atoms): 50 s on one H100.", "dielectric-dependent r²SCAN hybrid single point of the defect in the perfect supercell, with a search for lower electronic states, in our DFT code (576 atoms): 97 s on one H100.", "dielectric-dependent r²SCAN hybrid single point of the host alone in the perfect supercell, with a search for lower electronic states, in our DFT code (576 atoms): 72 s on one H100."]}